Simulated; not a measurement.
{"formula": "Ag2InGaS4", "space_group": "I-4", "property": "Seebeck coefficient against doping and temperature", "of": {"carriers": "electrons"}, "method": {"name": "Boltzmann equation at a constant relaxation time, on HSE06's bands with spin–orbit coupling, as our own script fitted them to its levels and r²SCAN's", "program": "The DFT code and BoltzTraP2 26.3.1"}, "notes": ["BoltzTraP2 interpolated the bands from 196 k-points that symmetry leaves distinct, and misses further points near the edges by about 2 meV.", "Each mass is that of one parabolic band with as many electrons and the same conductivity or Seebeck coefficient.", "The values without an axis are for grains of all orientations side by side.", "While one sign of carrier conducts, the coefficient depends on how the relaxation time changes with energy, and not on its length. The second set of values has scattering in proportion to the density of states, which in doped crystals missed measurements by more, nearly always falling short, and sometimes had the wrong sign.", "The highest power factor is sought among the dopings of 10¹⁷ to 10²¹ per cm³ that give the coefficient the carriers' own sign, and leave the Fermi level within 0.5 eV of the gap.", "Doping only moves the Fermi level in the static crystal's bands, which is crude at 10²¹ per cm³. Phonon drag and polarons are left out, and whether the crystal can be so doped or so heated isn't calculated.", "The remaining notes are on the crystal's structure and ground state.", "r²SCAN puts Cu's and Ag's filled d levels too high, so such a compound's gap is typically 0.6 to 1.1 eV too narrow, and can close."], "caution": "Some of these results are doubtful; see the notes after them.", "structure": {"cell": {"a": 5.823, "c": 10.873}, "sites": [["Ag", "2a", 0, 0, 0], ["Ag", "2c", 0, 0.5, 0.25], ["In", "2b", 0, 0, 0.5], ["Ga", "2d", 0, 0.5, 0.75], ["S", "8g", 0.2244, 0.2653, 0.6316]], "relaxed_in": "r²SCAN", "starting_structure": "a calculated one from the Materials Project"}, "values": {"net_doping_per_cm3": [1e+18, 1e+19, 1e+20, 1e+21], "seebeck_coefficient_microvolt_per_K": {"300 K": [-277, -109, -29, null], "600 K": [-367, -182, -58, null], "900 K": [-423, -232, -85, null]}, "seebeck_coefficient_with_scattering_by_density_of_states_microvolt_per_K": {"300 K": [-227, -72, -10, null], "600 K": [-313, -132, -22, null], "900 K": [-364, -176, -37, null]}, "seebeck_coefficient_by_axis_microvolt_per_K": {"a": {"300 K": [-277, -109, -29, null], "600 K": [-368, -182, -58, null], "900 K": [-423, -232, -85, null]}, "c": {"300 K": [-276, -109, -29, null], "600 K": [-367, -182, -58, null], "900 K": [-423, -232, -85, null]}}, "conductivity_over_relaxation_time_1e18_per_ohm_m_s": {"300 K": [0.15, 1.4, 11, null], "600 K": [0.14, 1.3, 11, null], "900 K": [0.13, 1.2, 10, null]}, "conductivity_over_relaxation_time_by_axis_1e18_per_ohm_m_s": {"a": {"300 K": [0.15, 1.4, 11, null], "600 K": [0.14, 1.3, 10, null], "900 K": [0.13, 1.2, 10, null]}, "c": {"300 K": [0.15, 1.4, 11, null], "600 K": [0.14, 1.4, 11, null], "900 K": [0.13, 1.3, 11, null]}}, "fermi_level_above_the_conduction_band_bottom_eV": {"300 K": [-0.01, 0.08, 0.36, null], "600 K": [-0.09, 0.05, 0.35, null], "900 K": [-0.19, 0.01, 0.34, null]}, "conductivity_mass_in_electron_masses": {"300 K": [0.19, 0.2, 0.26, null], "600 K": [0.2, 0.21, 0.27, null], "900 K": [0.22, 0.23, 0.27, null]}, "seebeck_mass_in_electron_masses": {"300 K": [0.18, 0.18, 0.21, null], "600 K": [0.19, 0.19, 0.21, null], "900 K": [0.19, 0.2, 0.21, null]}, "highest_power_factor_over_relaxation_time_1e10_W_per_m_K2_s": {"300 K": 1.7, "600 K": 4.6, "900 K": 8.3}, "doping_at_that_power_factor_per_cm3": {"300 K": 6e+18, "600 K": 2e+19, "900 K": 4e+19}, "seebeck_coefficient_at_that_power_factor_microvolt_per_K": {"300 K": -137, "600 K": -135, "900 K": -137}, "gap_of_these_bands_eV": 1.83}, "ground_state": {"method": "r²SCAN", "program": "dft", "energy_above_hull_meV_per_atom": 0, "magnetic_order": "none"}, "notes_on_the_results": {"notes": ["The bands are r²SCAN's, corrected by a fit to HSE06's own levels at 42 k-points. Near the edges the fit misses a point that is left out of it by about 2 meV, on average.", "The bands have a gap of 1.83 eV, against a gap of 1.16 eV in r²SCAN with spin–orbit coupling.", "Within 0.3 eV of their bottom, the conduction bands have minima at Γ (one valley).", "A null Seebeck coefficient at one doping is where the Fermi level would lie over 0.5 eV beyond the gap, which wasn't calculated."], "on_the_method": {"known_error": "In our only tests with gaps over 1 eV in r²SCAN, on three oxides and TiCoSb, whose gaps reach 2.2 eV, it fell short of all 14 measured coefficients, typically by a third."}}, "run_times": {"this_property": ["r²SCAN+SOC single point with band energies, 4 runs (8 atoms, 4×4×4 k-mesh): from 12 s (bands at 15 k-points) to 33 s (bands at 94 k-points) on 16 vCPUs (AMD EPYC), summing to 90 s.", "r²SCAN+SOC single point with band energies, 2 runs (8 atoms, 4×4×4 k-mesh): 20 s (bands at 4 k-points) and 25 s (bands at 6 k-points) on 4 vCPUs (AMD EPYC).", "Gaussian-process model of a hybrid's correction to the bands, 3 runs: 1 s each on 4 vCPUs (AMD EPYC), summing to 3 s.", "HSE06+SOC single point with band energies, 2 runs (8 atoms, 3×3×3 k-mesh, light settings): 2.4 min (bands at 16 k-points) and 3.2 min (bands at 20 k-points) on 16 vCPUs (AMD EPYC).", "BoltzTraP2, band interpolation and Boltzmann transport (8 atoms, 10 bands, 196 irreducible k-points): 9 s on 4 vCPUs (AMD EPYC).", "BoltzTraP2, band interpolation and search for valleys (8 atoms, 10 bands, 196 irreducible k-points): 8 s on 4 vCPUs (AMD EPYC).", "Together these used 2.0 vCPU-hours."]}}